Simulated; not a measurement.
{"material": "amorphous SiO₂/largely crystalline HfO₂ with an oxide layer of Ta, at 10.9×10¹⁴ cations/cm²", "family": "thinner and thicker dipole layers between amorphous silica and largely crystalline hafnia", "design": {"dopant": "Ta", "codopant": null, "share": 50, "cations": 12}, "added_cations_1e14_per_cm2": {"Ta": 10.88}, "method": "Learned potentials made this structure. NEP89 quenched the two films, and PET-MAD relaxed them, and then, with every mass set to 25 u, melted the middle of the stack at 5000 K, held it at 3200 K for 4.5 ps, cooled it to 1400 K in 9 ps and then to 100 K, and relaxed it. r²SCAN at 500 eV (PAW, Γ point, dipole correction) then relaxed it for up to 12 steps, towards 0.12 eV/Å. Atoms tagged 0 stayed where the potentials put them, and those tagged 2 moved as one body. The undoped stacks' and crystalline oxides' values were calculated beforehand in the DFT code, with the same PAW files. A threshold shift is the vacuum step of a blank, which is the same stack with a layer of HfO₂, less this stack's. The blank's layer has as many cations as this one. What HSE06 adds to the blank is taken from a blank with eight. No cell was tested for whether bonds still join the silica to the hafnia.", "check_against_measurements": "At this dose the method failed its check. With La, Al and Y, mean shifts from the blank were 0.37 V off, where predicting no shift gives 0.29, though the three came out in the measured order. From the stack with no layer, which wasn't the check's zero, they were 0.20 V off. The measured values were interpolated or scaled from other doses, and the other elements and quantities are unchecked at this one. Measured with Ta alone, in other stacks: about +0.1 V from a cap of unknown dose (Sato et al., VLSI Symposium 2008).", "limits": "There is no silicon channel, gate metal or fixed charge, and the layer was put at the interface by hand. The potentials have no explicit long-range electrostatics. PET-MAD's energies favour large dipoles more than r²SCAN's do, so it probably exaggerates differences between layers. The slab's free faces can set its gap. The melt's height is fixed by an assumed volume for each oxide, which the added thickness mostly repeats.", "note": "This is one small glass. Its step scatters from glass to glass by 0.6 to 1.2 V, depending on the layer, so only the mean of many is a prediction. A state's shares are as the DFT code divides it among the atoms, and another division would give other shares.", "zero_of_the_shifts": "The blank only adds HfO₂ to HfO₂, which should shift nothing, yet its vacuum step lies 0.41 ± 0.05 V from that of the stack with no layer, for an unknown cause. So the zero of these shifts is unsure by about that much, and those from the blank were mostly more negative than the measured ones. This layer's mean shift is negative from the blank and positive from the stack with no layer, so the calculation doesn't show which way it moves a threshold.", "threshold_shift_of_all_cells_V": {"mean": -0.365, "standard_error": 0.061, "cells": 128, "mean_from_the_stack_with_no_layer": 0.045}, "r2SCAN": {"vacuum_step_hafnia_less_silica_eV": -0.154, "slab_gap_eV": 3.175, "highest_filled_state_shares": {"O": 0.96, "Si": 0.0, "Hf": 0.04, "Ta": 0.0}, "lowest_empty_state_shares": {"O": 0.34, "Si": 0.02, "Hf": 0.01, "Ta": 0.63}, "threshold_shift_V": -1.685, "largest_force_left_eV_per_angstrom": 0.083, "dopants": {"Ta": {"effective_coordination_number": 4.99, "oxygen_bond_angstrom": 1.931, "share_of_its_oxygens_on_Si": 0.23, "share_of_its_oxygens_on_Hf": 0.43}}, "Si_O_Si_bridges": 43, "oxygens_on_one_Si": 10, "O_O_bonds": 0}, "structure_from_the_learned_potentials": {"cell_angstrom": [10.5, 10.5, 31.0], "elements": "O O O O O Si Si O O O O O O O Si O O Si O O O Si Si Si Si O O Si O O O Si O Si O O O O O O O Si O O O Si O Si O O Si Si O O Si O Si O O Si Si O O O Si O Si O O Si O Si O O O O Hf Hf O Hf Hf O O O O O O O O Hf O O Hf Hf O Hf O Hf Hf O O O Hf O Hf Hf O Hf O Hf O O O O Hf O Hf Hf O Hf O Hf O Hf O O O O O O O O O O O O O O O Hf Hf Hf O O O Ta O O O Ta O O Ta O Ta O O Ta O O O O O O Ta Ta O O O Ta O O O O O Ta O Ta O O Ta O O O Ta O", "tags": "000100001100000111100001011101001111100100100110101111101101001110011110211212212211111222212122211111211222112122121222111211122212112221212112111111111111111111111111111111111111111111", "positions_angstrom": [[8.595, 2.858, 5.032], [7.49, 2.323, 7.343], [4.572, 2.184, 7.627], [5.888, 9.687, 13.102], [8.938, 7.068, 8.284], [7.246, 3.088, 5.934], [4.482, 1.883, 6.038], [7.182, 4.684, 6.216], [7.828, 3.438, 11.605], [4.574, 0.127, 9.422], [0.291, 10.341, 7.697], [3.583, 8.041, 5.58], [9.866, 8.601, 5.991], [5.073, 6.066, 6.145], [10.054, 2.414, 5.635], [9.874, 5.18, 11.567], [3.413, 5.378, 9.905], [4.731, 1.742, 9.19], [5.121, 3.613, 11.842], [5.875, 2.416, 5.354], [7.478, 7.368, 6.182], [3.532, 6.531, 6.184], [8.811, 2.454, 8.265], [4.455, 9.498, 13.848], [6.568, 6.095, 6.719], [8.966, 3.743, 9.26], [2.21, 10.193, 10.427], [5.254, 6.772, 13.447], [2.935, 6.519, 7.705], [2.309, 4.856, 15.91], [10.207, 0.818, 5.297], [3.209, 9.513, 6.168], [1.497, 3.884, 11.175], [8.592, 8.863, 10.957], [2.771, 1.562, 12.351], [3.554, 2.526, 9.949], [9.01, 1.149, 9.183], [2.65, 5.409, 5.371], [6.499, 6.269, 8.34], [6.146, 2.155, 9.936], [4.184, 0.282, 5.793], [2.167, 3.931, 5.912], [0.902, 5.612, 9.345], [8.343, 9.506, 7.809], [10.048, 2.59, 7.245], [7.659, 6.822, 9.286], [6.5, 1.578, 12.62], [9.527, 10.202, 8.707], [7.749, 5.732, 10.462], [0.786, 3.398, 5.208], [3.386, 6.73, 10.899], [2.181, 0.074, 12.027], [9.831, 9.293, 9.996], [3.617, 8.084, 10.048], [0.919, 5.365, 10.959], [2.064, 4.099, 7.546], [3.35, 9.552, 9.387], [3.181, 9.59, 12.83], [1.741, 9.798, 5.573], [8.646, 4.427, 10.668], [8.673, 8.107, 7.015], [3.147, 9.31, 7.77], [9.178, 7.829, 12.049], [4.357, 0.012, 15.077], [7.162, 0.131, 12.829], [3.262, 2.797, 5.507], [2.335, 5.307, 8.617], [7.389, 8.173, 10.1], [7.904, 10.208, 11.469], [6.381, 2.696, 11.47], [6.653, 2.429, 18.429], [0.245, 10.005, 6.107], [3.954, 2.69, 25.901], [4.83, 2.59, 22.343], [9.44, 7.226, 14.749], [1.512, 2.689, 25.962], [8.378, 1.575, 18.948], [2.661, 4.439, 25.536], [9.161, 7.938, 23.947], [2.514, 7.807, 22.027], [0.073, 6.188, 24.437], [9.202, 9.694, 25.897], [5.49, 5.892, 22.042], [1.943, 3.409, 17.968], [10.021, 0.481, 19.945], [2.648, 9.138, 18.605], [2.555, 5.631, 21.911], [9.201, 2.693, 25.9], [6.76, 2.691, 25.954], [2.66, 0.938, 25.535], [6.441, 0.941, 24.136], [8.649, 6.675, 20.258], [7.907, 4.44, 25.528], [4.167, 4.314, 21.664], [1.512, 9.687, 25.96], [0.075, 2.69, 24.431], [9.164, 0.947, 23.944], [0.941, 4.483, 21.421], [3.668, 0.692, 21.929], [7.7, 1.134, 21.086], [7.119, 4.787, 19.931], [5.21, 5.474, 14.371], [2.66, 7.937, 25.537], [7.486, 8.482, 21.493], [4.016, 7.669, 18.668], [5.323, 6.191, 24.427], [6.437, 4.441, 24.137], [7.908, 7.94, 25.529], [7.827, 4.499, 17.363], [3.116, 2.068, 19.177], [3.913, 0.941, 23.95], [2.506, 9.682, 22.491], [6.761, 6.191, 25.953], [3.954, 9.693, 25.907], [8.985, 5.013, 19.064], [3.912, 7.945, 23.95], [9.461, 7.901, 21.73], [7.91, 0.941, 25.527], [1.189, 0.94, 24.146], [0.076, 9.688, 24.43], [0.022, 6.248, 22.302], [9.545, 1.102, 21.798], [3.876, 7.761, 20.691], [5.323, 2.69, 24.428], [6.62, 0.043, 16.412], [0.058, 2.772, 22.281], [1.185, 1.475, 15.307], [1.187, 4.441, 24.15], [1.514, 6.188, 25.968], [3.956, 6.191, 25.904], [10.084, 9.751, 22.357], [6.762, 9.691, 25.955], [5.217, 9.914, 22.323], [4.923, 4.282, 16.795], [9.158, 4.447, 23.945], [3.91, 4.445, 23.947], [9.202, 6.19, 25.908], [2.178, 0.708, 20.444], [1.189, 7.935, 24.148], [6.37, 10.127, 20.698], [5.322, 9.692, 24.431], [6.544, 6.733, 20.544], [9.957, 6.286, 17.697], [6.439, 7.942, 24.138], [10.342, 9.614, 15.464], [8.642, 6.488, 13.352], [9.382, 1.704, 17.172], [9.286, 3.147, 19.754], [10.336, 3.99, 16.605], [0.717, 2.225, 16.937], [5.065, 8.308, 17.048], [4.522, 3.667, 19.631], [6.707, 9.045, 17.532], [6.871, 7.025, 13.29], [8.478, 3.524, 15.684], [6.876, 2.573, 15.629], [3.036, 4.298, 13.318], [5.919, 4.207, 18.399], [4.288, 2.539, 14.836], [9.431, 2.315, 14.543], [8.099, 8.003, 16.935], [0.878, 8.325, 20.687], [1.864, 6.559, 11.569], [7.516, 10.222, 18.881], [1.3, 5.439, 17.508], [1.13, 9.825, 19.408], [5.945, 8.494, 19.402], [4.501, 7.936, 14.256], [0.545, 5.05, 19.554], [3.873, 4.335, 15.074], [5.452, 6.126, 18.861], [0.682, 0.114, 12.718], [4.56, 6.598, 11.987], [4.215, 1.551, 17.514], [8.384, 4.799, 14.275], [3.21, 3.247, 11.732], [1.255, 7.132, 16.395], [10.108, 7.982, 16.607], [1.486, 0.97, 18.112], [4.719, 0.789, 20.158], [5.28, 1.402, 16.047], [8.368, 0.049, 13.901], [2.709, 6.169, 18.414], [2.484, 3.218, 20.964], [10.193, 0.538, 14.307], [10.428, 9.092, 18.088]]}, "structure_after_r2SCAN": {"cell_angstrom": [10.5, 10.5, 31.0], "elements": "O O O O O Si Si O O O O O O O Si O O Si O O O Si Si Si Si O O Si O O O Si O Si O O O O O O O Si O O O Si O Si O O Si Si O O Si O Si O O Si Si O O O Si O Si O O Si O Si O O O O Hf Hf O Hf Hf O O O O O O O O Hf O O Hf Hf O Hf O Hf Hf O O O Hf O Hf Hf O Hf O Hf O O O O Hf O Hf Hf O Hf O Hf O Hf O O O O O O O O O O O O O O O Hf Hf Hf O O O Ta O O O Ta O O Ta O Ta O O Ta O O O O O O Ta Ta O O O Ta O O O O O Ta O Ta O O Ta O O O Ta O", "tags": "000100001100000111100001011101001111100100100110101111101101001110011110211212212211111222212122211111211222112122121222111211122212112221212112111111111111111111111111111111111111111111", "positions_angstrom": [[8.595, 2.858, 5.032], [7.49, 2.323, 7.343], [4.572, 2.184, 7.627], [5.871, 9.568, 12.97], [8.938, 7.068, 8.284], [7.246, 3.088, 5.934], [4.482, 1.883, 6.038], [7.182, 4.684, 6.216], [7.794, 3.407, 11.575], [4.581, 0.089, 9.412], [0.291, 10.341, 7.697], [3.583, 8.041, 5.58], [9.866, 8.601, 5.991], [5.073, 6.066, 6.145], [10.054, 2.414, 5.635], [9.886, 5.1, 11.571], [3.427, 5.35, 9.869], [4.72, 1.706, 9.186], [5.091, 3.49, 11.867], [5.875, 2.416, 5.354], [7.478, 7.368, 6.182], [3.532, 6.531, 6.184], [8.811, 2.454, 8.265], [4.457, 9.362, 13.752], [6.568, 6.095, 6.719], [8.976, 3.743, 9.242], [2.188, 10.119, 10.384], [5.264, 6.618, 13.436], [2.935, 6.519, 7.705], [2.225, 4.596, 15.854], [10.207, 0.818, 5.297], [3.209, 9.513, 6.168], [1.502, 3.807, 11.126], [8.622, 8.81, 10.951], [2.717, 1.421, 12.338], [3.535, 2.468, 9.945], [9.013, 1.151, 9.183], [2.65, 5.409, 5.371], [6.499, 6.269, 8.34], [6.142, 2.109, 9.921], [4.184, 0.282, 5.793], [2.167, 3.931, 5.912], [0.904, 5.602, 9.353], [8.343, 9.506, 7.809], [10.048, 2.59, 7.245], [7.664, 6.812, 9.286], [6.531, 1.484, 12.598], [9.527, 10.202, 8.707], [7.785, 5.713, 10.452], [0.786, 3.398, 5.208], [3.415, 6.674, 10.891], [2.151, -0.07, 11.998], [9.842, 9.264, 9.972], [3.643, 8.037, 10.045], [0.946, 5.3, 10.961], [2.064, 4.099, 7.546], [3.362, 9.507, 9.386], [3.182, 9.427, 12.73], [1.741, 9.798, 5.573], [8.641, 4.384, 10.659], [8.673, 8.107, 7.015], [3.147, 9.31, 7.77], [9.175, 7.731, 12.008], [4.332, -0.113, 14.959], [7.158, 0.019, 12.81], [3.262, 2.797, 5.507], [2.335, 5.307, 8.617], [7.391, 8.16, 10.092], [7.966, 10.169, 11.463], [6.37, 2.611, 11.469], [6.606, 2.134, 18.334], [0.245, 10.005, 6.107], [3.8, 2.215, 25.825], [4.609, 2.149, 22.256], [9.506, 7.014, 14.65], [1.359, 2.214, 25.886], [8.329, 1.297, 18.92], [2.508, 3.964, 25.46], [9.008, 7.463, 23.871], [2.498, 7.362, 21.943], [-0.08, 5.713, 24.361], [9.049, 9.218, 25.821], [5.331, 5.444, 21.976], [1.879, 3.111, 17.9], [9.943, 0.166, 19.899], [2.587, 8.841, 18.625], [2.333, 5.221, 21.863], [9.048, 2.218, 25.824], [6.607, 2.216, 25.878], [2.507, 0.463, 25.459], [6.288, 0.466, 24.06], [8.498, 6.398, 20.091], [7.754, 3.965, 25.452], [3.961, 3.916, 21.642], [1.359, 9.212, 25.884], [-0.078, 2.215, 24.355], [9.011, 0.472, 23.868], [0.714, 4.054, 21.275], [3.579, 0.25, 21.853], [7.61, 0.785, 21.018], [7.026, 4.468, 19.866], [5.149, 5.331, 14.367], [2.508, 7.462, 25.461], [7.354, 8.102, 21.432], [3.946, 7.374, 18.565], [5.17, 5.716, 24.351], [6.284, 3.966, 24.061], [7.755, 7.464, 25.453], [7.724, 4.256, 17.264], [3.014, 1.719, 19.125], [3.76, 0.466, 23.874], [2.404, 9.228, 22.375], [6.608, 5.716, 25.877], [3.801, 9.218, 25.831], [8.883, 4.762, 18.929], [3.759, 7.47, 23.874], [9.329, 7.463, 21.65], [7.757, 0.466, 25.451], [1.036, 0.464, 24.07], [-0.077, 9.213, 24.354], [-0.227, 5.747, 22.192], [9.421, 0.654, 21.776], [3.896, 7.311, 20.621], [5.17, 2.215, 24.352], [6.488, -0.179, 16.349], [-0.059, 2.316, 22.199], [1.14, 1.223, 15.269], [1.034, 3.966, 24.074], [1.361, 5.713, 25.892], [3.804, 5.716, 25.828], [9.973, 9.292, 22.275], [6.609, 9.216, 25.879], [5.119, 9.481, 22.227], [4.863, 3.962, 16.736], [9.005, 3.971, 23.869], [3.757, 3.969, 23.871], [9.049, 5.715, 25.832], [2.072, 0.37, 20.421], [1.036, 7.46, 24.072], [6.284, 9.77, 20.615], [5.17, 9.216, 24.355], [6.366, 6.396, 20.489], [9.858, 6.039, 17.573], [6.286, 7.466, 24.062], [10.304, 9.386, 15.416], [8.66, 6.319, 13.273], [9.322, 1.413, 17.152], [9.228, 2.911, 19.702], [10.253, 3.717, 16.587], [0.658, 1.932, 16.923], [4.996, 8.024, 16.954], [4.437, 3.33, 19.598], [6.634, 8.796, 17.43], [6.881, 6.848, 13.271], [8.436, 3.34, 15.6], [6.842, 2.37, 15.512], [2.977, 4.216, 13.277], [5.817, 3.882, 18.396], [4.205, 2.358, 14.734], [9.402, 2.103, 14.501], [8.042, 7.804, 16.78], [0.795, 7.904, 20.615], [1.897, 6.487, 11.57], [7.43, 9.952, 18.799], [1.216, 5.177, 17.453], [1.042, 9.466, 19.438], [5.87, 8.19, 19.289], [4.523, 7.815, 14.198], [0.445, 4.783, 19.413], [3.832, 4.144, 15.058], [5.376, 5.819, 18.764], [0.653, -0.089, 12.67], [4.601, 6.484, 11.951], [4.129, 1.303, 17.44], [8.374, 4.629, 14.204], [3.18, 3.117, 11.761], [1.225, 6.908, 16.379], [10.068, 7.754, 16.548], [1.406, 0.657, 18.086], [4.623, 0.406, 20.068], [5.231, 1.255, 15.993], [8.303, -0.148, 13.926], [2.664, 5.854, 18.347], [2.312, 2.902, 20.798], [10.164, 0.319, 14.274], [10.37, 8.811, 18.057]]}, "run_times": ["melt and quench of 2 cells with the learned potential PET-MAD, 64 runs (186 atoms): 2,757 to 5,511 s each on 4 vCPUs (AMD EPYC, Intel Xeon).", "r²SCAN relaxation, 128 runs (186 atoms): 140 to 1,916 s each on 16 vCPUs (AMD EPYC, Intel Xeon).", "HSE06 single point, 4 runs (186 atoms): 699 to 1,373 s each on 16 vCPUs (AMD EPYC, Intel Xeon)."]}